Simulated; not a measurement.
{"formula": "Y5ZrRh6", "space_group": "Immm", "property": "optical response and colour of a metal", "method": {"name": "r²SCAN", "program": "dft", "known_error": "In our tests on 21 metals, its reflectance near 633 nm missed the measured one by 4 percentage points in the median, but by 19 to 28 in copper, TiN and AuAl₂, and in an earlier test by 38 in VN."}, "notes": ["The spectrum is that of independent particles, without local fields or spin–orbit coupling. The free electrons' damping isn't calculated, but taken as 0.1 eV. The transitions between bands are smeared by 0.1 eV, and their lifetimes, which would smooth peaks and dips, are left out.", "A reflectance is a flat surface's at normal incidence, and the colour is that of its mirror reflection in daylight. They and ε are means over polarisations. The film is free-standing and has that mean ε, and the sunlight is AM1.5G. The sphere is far smaller than the wavelength, and a value for a range is a mean over photon energy. The dip is the lowest clear local minimum from 390 to 750 nm, and its place is only rough.", "The lowest plasmon is taken as the first energy at which ε₁ rises through zero with an ε₂ under 2, or under 5 if that zero is sharp. The strongest peak of energy loss can lie far higher. Over 8 eV ε₁ often grazes zero, so the plasmon can be many eV wide, and another zero could have counted. Its energy hasn't been tested against measurement."], "values": {"unscreened_plasma_energy_of_free_electrons_eV": 4.38, "least_unscreened_plasma_energy_over_polarisations_eV": 4.25, "polarisation_of_plasmon_and_onset": "none, as they are those of the mean ε", "lowest_plasmon_eV": 11.39, "interband_onset_eV": null, "reflectance_percent": {"450 nm": 33, "550 nm": 41, "633 nm": 51, "650 nm": 54}, "permittivity_at_633_nm": {"ε1": -3.6, "ε2": 10}, "dip_in_reflectance": {"wavelength_nm": 450, "reflectance_percent": 33}, "interband_ε2": {"0.5 eV": 70, "0.75 eV": 42, "1 eV": 31, "1.25 eV": 22, "1.5 eV": 16, "2 eV": 9.8, "3 eV": 9.6, "5 eV": 8.9}, "plasmonic_quality_−ε1/ε2_at_633_nm": 0.35, "colour_CIELAB": {"L*": 71, "a*": 5, "b*": 12, "C*": 12}, "sunlight_absorbed_by_an_opaque_piece_percent": 42, "daylight_through_a_10_nm_film_percent": 43, "width_of_hyperbolic_range_eV": 0.0, "absorption_of_a_small_sphere_in_water_um2_per_um3": {"400 to 700 nm": 21, "700 to 1350 nm": 6.4}, "mean_interband_ε2_from_800_to_2500_nm": 33}, "structure": {"cell": {"a": 4.794, "b": 6.81, "c": 14.388}, "sites": [["Y", "2a", 0, 0, 0], ["Y", "4i", 0, 0, 0.332], ["Y", "4j", 0.5, 0, 0.1659], ["Zr", "2d", 0.5, 0, 0.5], ["Rh", "4h", 0, 0.2329, 0.5], ["Rh", "8l", 0, 0.2592, 0.1596]], "relaxed_in": "r²SCAN", "starting_structure": "a calculated one from the Alexandria database"}, "ground_state": {"method": "r²SCAN", "program": "dft", "energy_above_hull_meV_per_atom": 9, "magnetic_order": "none"}, "notes_on_the_results": {"notes": ["The free electrons' plasma energy is 4.38 eV (4.5 along a, 4.2 along b and 4.4 along c). The mean ε₁ first rises through zero at 2.29 eV, but with an ε₂ of 9.1 that is too damped to count as a plasmon. The lowest zero that is sharp, or has little loss, is the plasmon at 11.39 eV.", "Up to 8 eV, the mean ε₂ of the transitions between bands has a local peak of 14 at 4.0 eV. It is already over 1 at 0.3 eV, the lowest energy that is looked at, so no onset is given. A clear window, in which it stays under 1 just above the plasmon, is looked for only where the plasmon lies under 5 eV.", "Between 0.5 and 5 eV, a small sphere of it in water absorbs with its most prominent peak at 2.44 eV, where its cross-section for each volume is 24 μm² per μm³ and ε is 0.74 + 8.5i for the polarisation that absorbs most. By 5 eV that cross-section has risen further, to 57. The sphere's plasmon needs ε₁ near −3.5 and a small ε₂.", "From 4.22 eV to 4.34 eV, ε₁ is negative for one polarisation and positive for another. But to count as hyperbolic it has to be larger in size than ε₂ in both, and no such range is 0.05 eV wide. Within that stretch it comes nearest at 4.29 eV, where ε is −0.34 + 15i along a, 0.37 + 13i along b and −0.41 + 13i along c."]}, "run_times": {"this_property": ["r²SCAN single point with independent-particle optics (12 atoms, 243 k-points, 215 bands, k·p interpolation between the k-points): 3.4 min on 4 vCPUs (AMD EPYC)."]}}